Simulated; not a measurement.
{"formula": "CoNiCuSi", "space_group": "F-43m", "property": "relaxed structure and formation energy", "method": {"name": "r²SCAN", "program": "dft", "known_error": "On magnetic metals in our tests, it missed measured formation enthalpies by 0.08 eV per atom and volumes by 2% on average. Its competing phases and elements may have used any of our builds. Put on one zero, their energies agreed within 0.13 meV per atom in nine of ten, but about one magnetic run in fifty ended in another state."}, "notes": ["A learned potential took the relaxation's first steps, and DFT finished it. No distortion of lower symmetry was looked for, except any that an order of spins or orbitals brings, so the crystal may be unstable against one.", "The hull is built from a list of measured and predicted phases of these elements, in the same method. Most of those were relaxed by a learned potential and then loosely by DFT, which in a few left the potential's cell as it was.", "In our tests the cohesive energies of 22 transition metals missed by 0.4 eV per atom on average, and a compound carries its elements' errors in proportion.", "The states at the Fermi level are averaged over about 0.1 eV.", "Our list of phases has no other structure of this formula, so none was compared.", "r²SCAN puts the magnetic metals Cr, Fe and Co too low in energy beside many of their compounds, so one that has been made can seem unstable, most of all where that element is among its competing phases. In our tests, the formation energies of CoSb, Co₂P, Zr₂Co, HfCo₂, FeGe, FeSi and Cr₃Si lay about 0.1 to 0.2 eV per atom above measured ones, but those of Pt's alloys with Cr or Fe (CrPt₃, FePt, FePt₃ and Fe₃Pt) lay about as far below.", "r²SCAN can give a metal moments that are too large, or that the real one lacks, and can choose the wrong order."], "caution": "Some of these results are doubtful; see the notes after them.", "values": {"formation_energy_eV_per_atom": -0.263, "energy_above_hull_meV_per_atom": 55, "cohesive_energy_eV_per_atom": 4.75, "band_gap_eV": 0.0, "states_at_fermi_level_per_eV_per_atom": 0.29, "unenhanced_sommerfeld_coefficient_mJ_per_K2_per_mol_of_atoms": 0.68, "density_g_per_cm3": 8.07, "volume_Å3_per_atom": 10.76, "magnetic_order": "antiferromagnetic", "kind_of_order_is_decided_in_this_method": true, "net_moment_μB_per_formula_unit": 0.0, "dimensions_of_bonding": 3, "is_polar": false, "nearest_neighbours_Å": {"Co–Cu": 2.41, "Co–Si": 2.41, "Ni–Cu": 2.41}, "neighbours": {"Co": "4 Cu at 2.41 Å, 4 Si at 2.41 Å and 6 Ni at 2.78 Å", "Ni": "4 Cu at 2.41 Å, 4 Si at 2.41 Å and 6 Co at 2.78 Å", "Cu": "4 Co at 2.41 Å, 4 Ni at 2.41 Å and 6 Si at 2.78 Å", "Si": "4 Co at 2.41 Å, 4 Ni at 2.41 Å and 6 Cu at 2.78 Å"}, "shortest_distances_of_other_pairs_Å": {"Co–Co": 3.93, "Ni–Ni": 3.93, "Cu–Cu": 3.93, "Si–Si": 3.93}, "lowest_mixture_of_other_formulas": [{"formula": "Ni2Si", "space_group": "Pnma", "share_of_atoms": 0.375, "formation_energy_eV_per_atom": -0.529, "structure_is_from": "the Materials Project"}, {"formula": "Co3Si", "space_group": "Fm-3m", "share_of_atoms": 0.25, "formation_energy_eV_per_atom": -0.24, "structure_is_by_analogy": true}, {"formula": "Cu", "share_of_atoms": 0.25}, {"formula": "CoSi", "space_group": "P2_13", "share_of_atoms": 0.125, "formation_energy_eV_per_atom": -0.479, "structure_is_from": "the Materials Project"}], "energy_above_that_mixture_meV_per_atom": 55}, "structure": {"cell": {"a": 5.563}, "sites": [["Co", "4a", 0, 0, 0], ["Ni", "4b", 0.5, 0.5, 0.5], ["Cu", "4c", 0.25, 0.25, 0.25], ["Si", "4d", 0.75, 0.75, 0.75]], "relaxed_in": "r²SCAN", "before_relaxation": {"source": "a calculated one from the Open Quantum Materials Database", "space_group": "F-43m", "cell": {"a": 5.576}, "sites": [["Co", "4a", 0, 0, 0], ["Ni", "4b", 0.5, 0.5, 0.5], ["Cu", "4c", 0.25, 0.25, 0.25], ["Si", "4d", 0.75, 0.75, 0.75]]}}, "notes_on_the_results": {"notes": ["The formation energy is relative to ferromagnetic fcc Co (lower in r²SCAN than its usual form), ferromagnetic fcc Ni, fcc Cu and diamond Si.", "In its magnetic order, a distortion strains the crystal by up to 0.2%, which is averaged out in the structure that is given.", "Its electrons could fill whole bands, but these overlap the next by at least 1.78 eV."]}, "run_times": {"relaxation_and_ground_state": ["The learned potential PET-OMat, first guess at the structure, which DFT may not use (4 atoms): 9 s on 4 vCPUs (AMD EPYC).", "r²SCAN single point, 10 runs: from 4 s (4 atoms, 9×9×9 k-mesh, light settings) to 62 s (16 atoms, 256 k-points, spin-polarised, light settings) on 4 vCPUs, summing to 3.6 min.", "r²SCAN relaxation (4 atoms, 1,024 k-points, spin-polarised, 4 steps): 12 s on 4 vCPUs (AMD EPYC).", "r²SCAN relaxation, 2 runs (spin-polarised, 4 steps): 11 s (4 atoms, 17×17×17 k-mesh) and 19 s (8 atoms, 972 k-points) on 16 vCPUs (AMD EPYC).", "r²SCAN single point with band energies (8 atoms, 972 k-points, bands at 224 k-points, spin-polarised): 21 s on 16 vCPUs (AMD EPYC).", "Together these used 29 vCPU-minutes."]}}